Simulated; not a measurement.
{"formula": "HgIn2Se4", "space_group": "I-4", "property": "an insulator's band gap by Slater's half-occupation idea, a semilocal stand-in for GW", "method": {"name": "the DFT-1/2 method, starting from the crystal as relaxed in r²SCAN+rVV10", "program": "VASP 6.6.1; Quantum ESPRESSO 7.5 for the free atoms' tabulated potentials", "run_in": "PBEsol-1/2", "in_general": "Ferreira, Marques and Teles's method (2008) adds to PBEsol the change in an atom's potential on losing half an electron, cut off to give the widest gap. It is self-consistent, without spin–orbit coupling. Against Tran and Blaha's measured gaps (2017), ours average 0.3 eV too wide for 32 semiconductors (at worst 1.0), and too narrow for five wide-gap oxides (0.5), seven wide-gap halides (1.0), and copper(I) oxide and halides (0.9). Quantum ESPRESSO's atomic code gives that change in the potential, and VASP the levels. Our own scripts trim the change, add it to the PAW data, choose the shells and radii, and find the band edges.", "caveats": ["Its base functional and its rule for d shells were kept here partly because the alternatives overshot measured gaps further, and this crystal may have been among those compared."]}, "caution": "Some of these results are doubtful; see the notes after them.", "structure": {"cell": {"a": 5.877, "c": 11.575}, "sites": [["Hg", "2a", 0, 0, 0], ["In", "2b", 0, 0, 0.5], ["In", "2c", 0, 0.5, 0.25], ["Se", "8g", 0.2217, 0.2674, 0.639]], "relaxed_in": "r²SCAN+rVV10", "starting_structure": "a measured one from the Crystallography Open Database"}, "values": {"band_gap_in_PBEsol-1/2_in_eV": 1.62, "excess_of_the_least_direct_gap_over_the_band_gap_in_PBEsol-1/2_in_eV": 0}, "notes_on_the_results": {"notes": ["Band gap in PBEsol-1/2, by VASP, on the structure that r²SCAN+rVV10 gave: 1.62 eV, direct, at Γ.", "In plain PBEsol, the valence top's projection on the atoms' orbitals is 83% Se p. Half an electron was taken from Se 4p.", "The radius was scanned on a coarser k-mesh, where plain PBEsol gives a gap of 0.54 eV. With Se 4p's potential cut off at 1.66, 1.94 and 2.27 Å, the gap is 1.40, 1.61 and 1.51 eV, so 1.99 Å was taken, at the peak of a curve through those.", "With the correction, Hg 5d holds 11% of the top on that mesh, short of the quarter from which a shell is corrected. Correcting it too would give 1.75 eV there, in place of 1.62. That threshold is only a convention, and a like crystal may fall on its other side.", "With the correction, the projection is 80% Se p and 11% Hg d at the valence top, and 31% In s, 29% Se p, 25% Se s and 14% Hg s at the conduction bottom.", "Band gap in r²SCAN+rVV10 itself, by our DFT code in the ground state: 1.00 eV, direct, at Γ."]}, "run_times": {"this_calculation": ["VASP, PBEsol-1/2 ground state and band-edge search, with the coarser runs that choose the correction (7 atoms, 5×5×5 k-mesh): 2.4 min on 16 vCPUs (Intel Xeon)."]}}